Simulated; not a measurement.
{"formula": "MnCoRuGe", "space_group": "F-43m", "property": "magnetocrystalline anisotropy and orbital moments", "method": {"name": "r²SCAN with spin–orbit coupling, in the projected form, by second variation, summed by tetrahedra", "program": "dft", "known_error": "On 20 ferromagnetic metals in our tests, given their measured structures and orders, it had the measured easy direction for 16 and the anisotropy constant within a factor of two for 10, but another order can reverse its sign. r²SCAN has no unique form for spins that can tilt. On 60 random magnets with small cells, in the DFT code but with smearing, older PAW data and coarser k-meshes, the spin–orbit part in its multicollinear form, which we trust less, differed from the projected form's by a median of 21%, and had the other sign for 6. In the projected form, second variation came within 10% of self-consistent runs for 56 of the 58 of those that had both."}, "notes": ["The anisotropy is for 0 K, and includes the dipolar energy. We haven't tested the orbital moments against measurements.", "The remaining notes are on the crystal's structure and ground state.", "r²SCAN puts the magnetic metals Cr, Fe and Co too low in energy beside many of their compounds, so one that has been made can seem unstable, most of all where that element is among its competing phases.", "r²SCAN can give a metal moments that are too large, or that the real one lacks, and can choose the wrong order."], "caution": "The crystal's structure or ground state is in some doubt; see the notes after the results.", "structure": {"cell": {"a": 5.888}, "sites": [["Mn", "4a", 0, 0, 0], ["Co", "4c", 0.25, 0.25, 0.25], ["Ru", "4d", 0.75, 0.75, 0.75], ["Ge", "4b", 0.5, 0.5, 0.5]], "relaxed_in": "r²SCAN", "starting_structure": "a calculated one from the Open Quantum Materials Database"}, "values": {"anisotropy_constant_MJ_per_m3": -0.55, "anisotropy_energy_meV_per_magnetic_atom": -0.088, "easy_plane_at_right_angles_to": "[1 −1 1]", "direction_is_clear_of_the_k_point_error": true, "orbital_moments_μB": {"spins along [1 −1 1]": {"Mn": 0.022, "Co": 0.04, "Ru": -0.006, "Ge": -0.003}, "spins along [110]": {"Mn": 0.022, "Co": 0.039, "Ru": -0.004, "Ge": 0.001}}}, "ground_state": {"method": "r²SCAN", "program": "dft", "energy_above_hull_meV_per_atom": 58, "magnetic_order": "antiferromagnetic", "kind_of_order_is_decided_in_this_method": false}, "notes_on_the_results": {"notes": ["In the calculated order, spins are opposed in 1/4 of the Co–Mn pairs at 2.55 Å. The real crystal's pattern can be another.", "Spin–orbit coupling is added to the collinear state by second variation. In r²SCAN the spin moments within atomic spheres are Mn ±3.45, Co ±1.38, Ru ±0.08 μB. The magnetic atoms are taken to be those of Mn and Co.", "The spins lie in the plane at right angles to [1 −1 1]. Along [1 −1 1] they cost 0.088 meV per magnetic atom more, so K = −0.55 MJ/m³, to within about 0.08 from the k-points and how they are summed. The order has less symmetry than the crystal, and this is for the domain whose spins are reversed by the shortest step along [101] and kept by that along [011].", "In meV per magnetic atom, the energy along [110] less that along [1 −1 1] is made of +0.028 from spin–orbit coupling in second variation with smearing, −0.025 from removing the smearing and −0.092 from the dipolar fields between the atoms (without a sample's shape). Half the change in each element's spin–orbit energy is Mn +0.006, Co −0.020, Ru +0.044, Ge −0.001. That splits what two elements cause together equally between them, and would add up to the first part if second order were exact. The shares leave out what removing the smearing adds, so they are at best a rough guide to which element causes the anisotropy.", "Orbital moments are means over a site's atoms, projected on orthogonalised (Löwdin) atomic orbitals, in second variation, and positive where parallel to the atom's spin.", "The dipolar part is summed over the spin density of the run without spin–orbit coupling. It leaves out each atom's field on itself, taking an atom to be all the points that lie nearest to it. With touching spheres as the atoms, it would be −0.091 meV per magnetic atom, in place of −0.092.", "In its projected form, r²SCAN sees the spin density only along the direction that is being tested, so a tilt of the spins away from that direction has no exchange field.", "The finest k-mesh has 10,584 points. The directions' energies are summed on it by tetrahedra, which have no smearing but converge more slowly with the k-mesh. The density, the spin and orbital moments and the elements' shares have a Gaussian smearing of 0.1 eV. The PAW data and the cutoff, of 561 eV, are the defaults of the DFT code.", "The remaining notes are on the crystal's structure and ground state.", "The magnetic order is undecided, since the lowest states are too close to rank with confidence.", "In its magnetic order, a distortion strains the crystal by up to 0.7% and shifts atoms by up to 0.04 Å, which is averaged out in the structure that is given."]}, "run_times": {"this_property": ["r²SCAN single point (8 atoms, 392 k-points, spin-polarised): 13 s on 4 vCPUs (Intel Xeon).", "NumPy and SciPy, dipolar sum over the spin density: 2 s on 4 vCPUs (Intel Xeon).", "r²SCAN single point with force-theorem magnetic anisotropy, continued from the converged state, 3 runs (8 atoms, 392 k-points, spin-polarised): from 59 s to 9.1 min (10,584-point k-mesh for the non-self-consistent bands) on 4 vCPUs (Intel Xeon), summing to 13 min.", "Together these used 55 vCPU-minutes."]}}